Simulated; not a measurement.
{"formula": "CsMnRuCl6", "space_group": "P312", "property": "magnetic ground state among collinear orders", "method": {"name": "r²SCAN+U+rVV10 (U = 1.7 eV on Mn)", "program": "dft", "known_error": "On oxides and halides with a U in our tests, it told rightly whether a magnet has a net moment or is an antiferromagnet in 158 of 184, missed measured ordered moments by 0.3 μB on average, and gave an order to 10 of 11 that really have none. Its competing phases and elements may have used any of our builds. Put on one zero, their energies agreed within 0.13 meV per atom in nine of ten, but about one magnetic run in fifty ended in another state."}, "notes": ["The moments are spins alone, and a site's is that within a sphere whose radius is about 0.4 of its atom's shortest bond. That holds only a third to three quarters of a 4d or 5d ion's spin."], "caution": "Some of these results are doubtful; see the notes after them.", "values": {"magnetic_order": "ferrimagnetic", "kind_of_order_is_decided_in_this_method": false, "net_moment_μB_per_formula_unit": 4.0, "magnetisation_T": 0.17, "site_moments_μB": {"Mn": 4.47, "Ru": -0.72}, "list_of_orders_from_another_structure_or_filling": [{"order": "parallel spins on Mn with Ru opposed", "energy_meV_per_magnetic_atom": -5.6}, {"order": "spins opposed in none of the Mn–Mn pairs at 6.33 Å and all at 7.80 Å", "energy_meV_per_magnetic_atom": -5.6}, {"order": "spins opposed in 2/3 of the Mn–Mn pairs at 6.33 Å and none at 7.80 Å", "energy_meV_per_magnetic_atom": -5.0}, {"order": "spins opposed in 2/3 of the Mn–Mn pairs at 6.33 Å and all at 7.80 Å", "energy_meV_per_magnetic_atom": -3.4}, {"order": "parallel spins", "energy_meV_per_magnetic_atom": 0}]}, "structure": {"cell": {"a": 6.33, "c": 7.801}, "sites": [["Cs", "1a", 0, 0, 0], ["Mn", "1d", "1/3", "2/3", 0.5], ["Ru", "1f", "2/3", "1/3", 0.5], ["Cl", "6l", 0.3739, 0.0189, 0.6777]], "relaxed_in": "r²SCAN+U+rVV10 (U = 1.7 eV on Mn)", "starting_structure": "a calculated one from the Alexandria database"}, "ground_state": {"method": "r²SCAN+U+rVV10", "program": "dft", "energy_above_hull_meV_per_atom": 54}, "notes_on_the_results": {"notes": ["By their coarse meshes of k-points, the list's energies can be several meV off.", "The runs in the list of orders had another structure, spin state or filling of the orbitals than the ground state, so their energies don't measure the coupling of its spins.", "The magnetic order is undecided, since the lowest states are too close to rank with confidence. One of them has opposed spins and no net moment, and the values are for another. Spins are opposed in all of the Mn–Ru pairs at 3.65 Å.", "This is the lowest state found from 19 collinear starts. The list's distances and energies, per Mn or Ru atom, are from rougher runs with fewer k-points, on one structure close to the final one. With the two compared states relaxed and with the full k-points, the best other state lies within 0.1 meV per Mn or Ru atom of it. The list leaves out further states, from 0.0 up.", "Parallel spins gain 63 meV per Mn or Ru atom on leaving the crystal's symmetry, under which the electrons share a degenerate level's orbitals equally. That comes from filling some of those orbitals rather than others, together with the distortion, and mostly from the filling if the atoms hardly move.", "A distortion to a lower symmetry strains the crystal by up to 0.3% and shifts atoms by up to 0.03 Å, which is averaged out in the structure that is given. Before that averaging, Ru has 6 Cl (2 at 2.36, 2 at 2.37 and 2 at 2.39 Å).", "The crystal has moments on Ru, which has no U, and in our tests on such compounds the gap in r²SCAN+U+rVV10 was typically a third of HSE06's.", "The ground state leaves out spin–orbit coupling, which is strong on Ru, and can change or remove the moments, and with them the order and any gap."]}}